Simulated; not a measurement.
{"formula": "Mn3Pd4Ge", "space_group": "I4/mmm", "property": "plasma frequency and Fermi velocity", "method": {"name": "r²SCAN", "program": "The DFT code and BoltzTraP2 26.3.1", "known_error": "In our tests on 28 metals, its plasma frequencies missed the measured ones by 13% in the median and were mostly too high, most of all in the magnets Fe and FeSn, at 1.7 and 2.6 times the measured."}, "notes": ["BoltzTraP2 interpolated the bands from 161 irreducible k-points. The sums over the Fermi surface are at 300 K, without spin–orbit coupling. The plasma frequency is Drude's, unscreened. All electrons are taken to have one mean free path λ, which isn't calculated. Correlations that make electrons heavier are left out.", "These are the figures of the magnetic order that is given, and can change much with that order.", "The remaining notes are on the crystal's structure and ground state.", "r²SCAN can give a metal moments that are too large, or that the real one lacks, and can choose the wrong order.", "r²SCAN's large moments on Mn made several metals' volumes over 5% too large in our tests."], "caution": "The crystal's structure or ground state is in some doubt; see the notes after the results.", "structure": {"cell": {"a": 4.041, "c": 14.493}, "sites": [["Mn", "2a", 0, 0, 0], ["Mn", "4e", 0, 0, 0.25], ["Pd", "8g", 0, 0.5, 0.123], ["Ge", "2b", 0, 0, 0.5]], "relaxed_in": "r²SCAN", "starting_structure": "a calculated one from the Alexandria database"}, "values": {"plasma_frequency_eV": 3.38, "rms_fermi_velocity_1e5_m_per_s": 4.61, "resistivity_times_mean_free_path_1e-16_ohm_m2": 21.9, "lowest_plasma_frequency_eV": 3.12, "highest_plasma_frequency_eV": 3.51, "resistivity_times_mean_free_path_along_best_axis_1e-16_ohm_m2": 19.9, "resistivity_times_mean_free_path_along_worst_axis_1e-16_ohm_m2": 27.4, "spin_polarisation_of_current_percent": 31}, "ground_state": {"method": "r²SCAN", "program": "dft", "energy_above_hull_meV_per_atom": 37, "magnetic_order": "ferrimagnetic", "kind_of_order_is_decided_in_this_method": false}, "notes_on_the_results": {"notes": ["The plasma frequency is 3.51 eV in the ab plane and 3.12 along c, with a root mean square of 3.38.", "The resistivity times λ is 19.9 × 10⁻¹⁶ Ω m² in the ab plane and 27.4 along c, with a harmonic mean of 21.9.", "The mean plasma frequency is 2.74 eV for the majority spin and 1.99 eV for the minority spin, which add in squares. In these sums the two spins have 0.12 and 0.18 states per eV and atom, with root-mean-square velocities of 5.92 and 3.48 × 10⁵ m/s. With one relaxation time, the current's spin polarisation is 31%, in favour of the majority spin.", "The remaining notes are on the crystal's structure and ground state.", "The magnetic order is undecided, since most of the net moment is that of Mn spins, alone or in chains or layers, on which the other spins' couplings largely cancel, and no order was obtained that differs only in that these alternate.", "In its magnetic order, a distortion shifts atoms by up to 0.03 Å, which is averaged out in the structure that is given."]}, "run_times": {"this_property": ["r²SCAN single point with band energies, 3 runs (8 atoms, 784 k-points, spin-polarised): from 14 s (bands at 161 k-points) to 43 s (bands at 320 k-points) on 16 vCPUs, summing to 80 s.", "BoltzTraP2, band interpolation and Boltzmann transport, 2 runs (8 atoms, 9 bands): 12 s (87 irreducible k-points) and 13 s (161 irreducible k-points) on 4 vCPUs (AMD EPYC).", "Together these used 23 vCPU-minutes."]}}